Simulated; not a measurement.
{"formula": "Ca2Zr7O16", "space_group": "R-3", "property": "vacancy", "of": {"defect": "Ca vacancy", "charge": 0}, "method": {"name": "r²SCAN supercell, relaxed in a fixed cell", "program": "dft", "known_error": "In 25 pure metals the vacancy's energy was 0.3 eV from the measured one on average and up to 1.1 eV off, and five vacancies other than O's in compounds with a gap were 0.2 to 1.1 eV too low; no alloy or metallic compound was checked, and of magnetic compounds only two oxides, whose O vacancies were 0.3 and 0.9 eV too high."}, "notes": ["It is in a supercell of 100 atoms that repeats every 11.5 Å.", "In the compound the chemical potential of Ca is at most its element's, and wherever it is lower, the vacancy costs less by as much.", "Only the neutral defect was calculated, though in a crystal with a gap a charged one may cost less.", "The remaining notes are on the crystal's structure and ground state.", "The gap in r²SCAN is typically 20 to 30% too narrow, by our tests."], "caution": "Some of these results are doubtful; see the notes after them.", "structure": {"cell": {"a": 6.368, "c": 26.512}, "sites": [["Ca", "6c", 0, 0, 0.3331], ["Zr", "3a", 0, 0, 0], ["Zr", "18f", 0.001, 0.3734, 0.8862], ["O", "6c", 0, 0, 0.2386], ["O", "6c", 0, 0, 0.425], ["O", "18f", 0.0086, 0.2903, 0.9599], ["O", "18f", 0.0142, 0.2906, 0.1361]], "relaxed_in": "r²SCAN", "starting_structure": "a guess, made by putting other elements into another crystal's structure, and relaxing or resizing it with learned potentials"}, "values": {"formation_energy_with_its_atom_put_in_its_element_eV": 9.79, "element_as": "fcc Ca (space group Fm-3m)", "change_of_net_moment_muB": 0.0}, "ground_state": {"method": "r²SCAN", "program": "dft", "energy_above_hull_meV_per_atom": 0, "magnetic_order": "none"}, "notes_on_the_results": {"notes": ["With no atom moved, it would take 11.37 eV in a run without spin, and perhaps far less with spin.", "Relaxing moves the nearest atoms: 8 O by between 0.59 Å inwards and 0.43 Å outwards. That counts only the distance from the site, and the whole move is up to 1.82 Å. The distances that shorten by 0.4 Å or more, to under 3.6 Å, are 1 Ca–O from 4.40 to 2.45 Å, 1 O–O from 2.70 to 1.48 Å, 1 O–Zr from 4.41 to 3.24 Å, 1 O–O from 3.68 to 2.79 Å, 2 O–O from 3.87 to 3.20 Å, 2 O–O from 4.15 to 3.25 Å and 3 more, which may include new bonds.", "The crystal's gap in r²SCAN is 4.43 eV, and the vacancy leaves 2.0 electrons in it, about 0.4 eV above the valence band.", "A learned potential (PET-OMat) gave DFT its first guess, and found no other low minimum by pushing the atoms around this vacancy. Four further starting structures for DFT had a new bond between two of the vacancy's anions. One of those gave the lowest form. Also relaxed: the same site from its first guess, 0.55 eV higher (its largest move is O's 0.23 Å); the same site from a starting structure with bonded anions, 0.64 eV higher (its largest move is O's 1.39 Å, its shortest new contact is O–O at 1.48 Å and its highest filled level lies about 0.6 eV above the valence band); the same site from a starting structure with bonded anions, 0.79 eV higher (its largest move is O's 1.12 Å and its shortest new contact is O–O at 1.47 Å); the same site from a starting structure with bonded anions, 1.04 eV higher."]}, "run_times": {"this_property": ["The learned potential PET-OMat, relaxations of a supercell with a vacancy (99 atoms, 1 defect position): 77 s on 16 vCPUs (AMD EPYC).", "r²SCAN relaxation in a fixed cell, 7 runs (9 k-points): from 31 s (99 atoms, 5 steps) to 2.3 min (99 atoms, 14 steps) on 16 vCPUs (AMD EPYC), summing to 11 min.", "r²SCAN single point, 12 runs (99 atoms): from 15 s (9 k-points) to 67 s (9 k-points, spin-polarised) on 16 vCPUs (AMD EPYC), summing to 11 min.", "r²SCAN single point, 2 runs (25 atoms): 13 s (36 k-points) and 15 s (64 k-points) on 4 vCPUs (AMD EPYC).", "Together these used 6.3 vCPU-hours.", "Its runs, timed or not, include those on the perfect crystal, but not any shared ones behind its element's energy."]}}